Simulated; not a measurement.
{"formula": "Sr3AlAs3", "space_group": "Cmce", "property": "core-level binding energy in X-ray photoemission", "of": {"line": "Sr 3d5/2"}, "method": {"name": "HSE06 without the valence electrons' spin–orbit coupling, with a core electron taken out of one atom in a supercell of 56 atoms, and the valence electrons relaxed (ΔSCF)", "program": "dft", "known_error": "In our tests without moments, this calculation in HSE06 put 15 measured lines of elements past Ti too low by 0.4 to 2.8 eV, so only differences between one element's crystals should be set against measurements."}, "notes": ["The hole leaves the supercell charged. The DFT code adds 0.22 eV for its periodic images, with the electrons' permittivity of 7.4 to 8.1 that it gives in r²SCAN.", "Counted from the valence band's top, an energy tells as much of that top as of the atom's charge, and a spectrum that is counted from the Fermi level would lie higher.", "The sites of Sr are numbered as the structure lists them, and a value without a site is the mean over its atoms.", "The energies are the calculation's own, with no measured line to set their scale. In the supercell, the DFT code's search for a lower state of the electrons was off. Satellites, vibrations and surfaces are left out.", "The remaining notes are on the crystal's structure and ground state.", "The gap in r²SCAN+rVV10 is typically 20 to 30% too narrow, by our tests."], "caution": "The crystal's structure or ground state is in some doubt; see the notes after the results.", "structure": {"cell": {"a": 19.129, "b": 6.564, "c": 12.688}, "sites": [["Sr", "8f", 0, 0.174, 0.1512], ["Sr", "16g", 0.1769, 0.1877, 0.8687], ["Al", "8d", 0.4153, 0, 0], ["As", "8f", 0, 0.2096, 0.3976], ["As", "16g", 0.1586, 0.2042, 0.6201]], "relaxed_in": "r²SCAN+rVV10", "starting_structure": "a measured one from the Crystallography Open Database"}, "values": {"binding_energy_from_the_valence_band_top_eV": 131.81, "binding_energy_from_the_valence_band_top_by_site_eV": {"Sr1": 131.75, "Sr2": 131.85}, "counted_from": "the valence band's top"}, "ground_state": {"method": "r²SCAN+rVV10", "program": "dft", "energy_above_hull_meV_per_atom": 0, "magnetic_order": "none"}, "notes_on_the_results": {"notes": ["The same calculation in plain r²SCAN gives a mean of 133.41 eV. Part of that difference is the core's own, and alike in all of the element's crystals.", "The remaining notes are on the crystal's structure and ground state.", "Learned potentials relaxed some other structures of this formula and put them higher, and DFT didn't calculate them, so one may still be lower."]}, "run_times": {"this_property": ["HSE06 single point (28 atoms, 12 k-points): 47 s on 16 vCPUs (AMD EPYC).", "r²SCAN DFPT permittivity and Born charges with their ground state (28 atoms, 45 k-points, further k-points of its own for the field's response): 5.8 min on 16 vCPUs (AMD EPYC).", "pydefect, image-charge correction: 2 s on 4 vCPUs (AMD EPYC).", "HSE06 ΔSCF core-level binding energy from a ground state and a spin-polarised core-hole run, 2 runs (56 atoms, 6 k-points): 30 to 77 min each on 32 vCPUs.", "r²SCAN+rVV10 single point (28 atoms, 12 k-points): 19 s on 4 vCPUs (AMD EPYC).", "r²SCAN single point (28 atoms, 12 k-points): 26 s on 4 vCPUs (AMD EPYC).", "r²SCAN ΔSCF core-level binding energy from a ground state and a spin-polarised core-hole run, 2 runs (56 atoms, 6 k-points): 2.4 to 2.6 min each on 16 vCPUs (AMD EPYC).", "Together these used 60 vCPU-hours."]}}